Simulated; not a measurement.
{"film": "amorphous Ga–Zn oxide (Ga:Zn = 1:2)", "defect": "an oxygen vacancy", "method": "Plane-wave PAW DFT in VASP 6.6.1, with the potentials In_d, Ga_d_GW, Zn, O and H, at 450 eV, in a periodic amorphous cell of about 72 metal atoms, made self-consistent at the one k-point (¼, ¼, ¼). Each run begins with a rough one in PBEsol, which in a charged cell gives a BRMIX warning, as it starts from neutral atoms. Every run is a single point at a structure that r²SCAN relaxed in our DFT code, in a cell that a learned potential had quenched. A defect's structure is a minimum from a search about one site. It needn't be the lowest there, nor its charge the stable one. The cell has one defect for about 100 O, and a uniform background cancels any charge. Its O are matched to the perfect film's by the least movement, which also names any vacant site, and a distance from the defect is from the nearest of that site and its H. r²SCAN and LAK are meta-GGAs, and HSE06 is a screened hybrid. A shift is a core electron's binding energy, as XPS sees it, less its element's mean in the perfect cell. An initial-state shift has no hole, and is that of the depth of r²SCAN's 1s level, for the metals too. A shift with the hole comes from the cost in total energy of taking an electron from one atom's O 1s, In 3d, Ga 2p or Zn 2p shell and out of the cell, while the valence electrons relax, without spin, and the atoms and the other core electrons are held. That cost less the 1s level's depth is set against its mean over eight O, or two atoms of that metal, drawn at random from the perfect cell, and the difference is added to the initial-state shift. A defect's cell is aligned with the perfect one on the levels of the half of the atoms that lie furthest from the defect. The atoms described are any hydroxyl's O, the nearest metal to any H on metal and, where electrons are trapped, the nearby metal or pair of metals whose spheres gain most s electrons in r²SCAN. Beside an H, those must also match the metals that hold the electrons in our DFT code. If that leaves no O or no metal, the most changed one is added, which is that within 4 Å whose 1s level the defect moves most, up or down. In, Ga and Zn count as bonded to O within 2.65, 2.35 and 2.5 Å, and to H within 2.45, 2.2 and 2.25, and H to O within 1.3.", "film's_making": "The film is modelled by 7 cubic, periodic and stoichiometric cells of 156 atoms, with no surface and no hydrogen of their own. A learned potential cooled each from a melt, at 30 K/ps from 1,900 to 700 K, at no pressure. Most compositions were cooled more slowly, but those like this one then tend to crystallise. 1 more of this film's cells was dropped for beginning to crystallise. r²SCAN relaxed the cells to zero pressure, though a cube keeps a shear stress of about 1 GPa, and aged them: it put a vacancy (neutral, and +2) or a proton at each O, or a hydride beside each metal atom, relaxed, undid that and relaxed again, and kept any form that was over 0.04 eV lower with no O–O or metal–metal bond. A wider search can still find lower ones. A sputtered or ALD film isn't made so, and its structure may differ.", "known_errors": "An initial-state shift can have the wrong sign beside a defect: in our first 450 or so defects, r²SCAN's hole added 0.4 to 1.0 eV at a hydroxyl, and took 0.3 to 1.0 eV from a metal with trapped electrons, 0.2 ± 0.1 from a hydride's metal and 0.1 ± 0.2 from an O beside a vacancy. Beside a charged defect that was alone, with no free carriers, the shifts would be roughly 0.2 eV higher for each positive charge and lower for each negative one, which can be 100% of them, and that isn't added. The few drawn atoms leave the zero of the shifts with a hole unsure by about 0.04 eV, or 8% of a shift of 0.5 eV. In five defects' cells, a cutoff of 600 eV or four k-points moved r²SCAN's shifts by at most 0.01 eV, or 2% of their mean size. Between gases, such shifts were within about 5% of those of PySCF with all electrons, though each metal had only two or three gases. No larger cell was tried, and no second code has repeated a film.", "lab_check": "Against hydroxyls' measured O 1s shifts in eight crystalline hydroxides and oxyhydroxides, r²SCAN's were 14% (0.16 eV) off on average, mostly too small, which passes our bar of 25%. LAK's and HSE06's were 12% off. In amorphous InGaZnO₄, ZnGa₂O₄ and ZnAl₂O₄, seven separations of O 1s from a metal's line, less the same in that metal's own oxide, were 92% (0.23 eV) off in r²SCAN, which misses that bar, though the sources themselves scatter by 0.1 to 0.3 eV. The shifts of metal–metal bonds in GaSe and InSe had the right sign and were 33% too small, but are too few for a test. No shift at a vacancy or a hydride was checked.", "series": "XPS shifts: oxygen vacancies in amorphous Ga–Zn oxide (Ga:Zn = 1:2)", "cell": {"name": "cell 1, site 154, from a later search", "atoms_with_no_defect": "Ga24 Zn48 O84", "side_Å": 12.56, "film's_density_g/cm³": 5.14}, "charge": "+2", "metals_about_the_vacant_site_in_the_perfect_film": "Zn4", "atoms_within_4_Å_of_the_defect_or_described_below,_by_their_numbers_in_this_cell,_xyz_in_Å": "the vacant site: 0.00 0.00 0.00; Zn 50: -1.67 0.75 1.23; O 146: -0.95 2.17 -0.15; Zn 35: 2.21 -0.66 1.24; O 101: 1.05 -2.32 0.65; O 95: -1.26 -0.61 2.47; Zn 25: 1.02 -2.31 -1.30; Ga 14: 0.58 3.05 0.42; O 141: 1.07 1.39 -2.77; O 119: -3.27 -0.16 0.42; Zn 43: 2.68 1.20 -1.60; O 83: 3.33 -0.27 -0.44; O 133: 1.99 -1.34 -2.59; O 89: 2.25 2.76 -0.40; O 121: -1.62 -3.19 0.49; O 127: 0.44 2.82 2.22; Zn 34: -1.08 0.96 -3.36; Zn 38: -2.47 -2.06 1.87; O 112: 1.55 -0.42 3.37; O 135: -0.46 -3.08 -2.23; O 126: -2.83 0.26 -2.61; Ga 10: -0.20 -3.56 1.72; O 99: 3.42 0.93 1.82; Ga 0: -0.24 -0.29 3.97", "about_this_form": ["The film doesn't go back once this defect is undone, so its changes include a lasting rearrangement."], "atoms": [{"line": "O 1s of atom 101", "is": "the most changed O within 4 Å", "neighbours_(and_how_many_O_each_metal_has)": "Zn at 1.95 Å (3 O), Zn at 1.99 Å (4 O), Ga at 2.06 Å (5 O), Zn at 2.11 Å (5 O)", "from_the_defect_Å": 2.63, "in_the_perfect_film": "Ga at 1.92 Å (5 O), Zn at 1.93 Å (4 O), Zn at 1.95 Å (4 O), Zn at 2.39 Å (5 O)", "moved_from_there_Å": 0.28, "initial-state_shift_in_r²SCAN_eV": 0.32, "of_which_the_change_from_the_perfect_film_eV": 0.68, "shift_with_the_hole_eV": {"r²SCAN": 0.06, "LAK": 0.05, "HSE06": 0.03}}, {"line": "Zn 2p of atom 25", "is": "the most changed metal within 4 Å", "neighbours": "O at 1.89, 1.90 and 1.95 Å; nearest metal Zn at 2.83 Å", "from_the_defect_Å": 2.84, "in_the_perfect_film": "O at 1.94, 1.95, 1.96 and 2.13 Å; nearest metal Zn at 2.87 Å", "moved_from_there_Å": 0.79, "initial-state_shift_in_r²SCAN_eV": 0.26, "of_which_the_change_from_the_perfect_film_eV": 0.4, "shift_with_the_hole_eV": {"r²SCAN": 0.27, "LAK": 0.23, "HSE06": 0.25}}], "other_atoms_within_4_Å": {"columns": "the atom (and its neighbours), its distance from the defect in Å, its initial-state shift in r²SCAN, and the change in that from the perfect film, in eV", "rows": ["Zn 50 (4 O) 2.20 0.41 0.31", "O 146 (Ga2Zn) 2.37 0.51 -0.02", "Zn 35 (5 O) 2.62 0.53 0.21", "O 95 (GaZn2) 2.84 0.02 0.34", "Ga 14 (4 O) 3.14 0.38 -0.03", "O 141 (GaZn3) 3.28 0.08 -0.47", "O 119 (GaZn2) 3.30 0.24 0.24", "Zn 43 (4 O) 3.34 -0.06 0.00", "O 83 (GaZn3) 3.37 -0.02 0.12", "O 133 (GaZn2) 3.53 -0.69 0.08", "O 89 (GaZn3) 3.58 0.69 0.01", "O 121 (Ga2Zn) 3.61 -0.25 0.01", "O 127 (Ga2Zn) 3.61 -0.03 -0.12", "Zn 34 (4 O) 3.65 0.54 -0.16", "Zn 38 (4 O) 3.72 -0.06 0.01", "O 112 (Ga2Zn2) 3.73 0.52 0.02", "O 135 (Ga2Zn) 3.83 0.06 0.01", "O 126 (GaZn3) 3.86 1.28 0.23", "Ga 10 (5 O) 3.96 0.10 0.33", "O 99 (GaZn3) 3.98 -0.22 0.11", "Ga 0 (4 O) 3.99 -0.07 0.20"]}, "initial-state_shifts_in_r²SCAN_of_the_cell's_83_O": {"mean_change_from_the_perfect_film_of_the_14_within_4_Å_eV": 0.09, "greatest_eV": {"here": 1.28, "at_the_same_sites_in_the_perfect_film": 1.04}, "number_over_+0.8_eV": {"here": 3, "at_the_same_sites_in_the_perfect_film": 3}}, "rough_addition_to_the_shifts_beside_the_defect_if_it_were_alone,_with_no_background_or_free_carriers,_as_a_point_charge_in_the_film's_calculated_static_permittivity_eV": 0.5, "mean_seconds_for_one_hole_on_16_vCPUs,_with_the_last_two_starting_from_r²SCAN's_orbitals": {"the start in PBEsol": 227, "r²SCAN": 298, "LAK": 302, "HSE06": 2308}, "run_times": ["r²SCAN ground state, with core levels and field gradients, in VASP, 2 runs (155 to 156 atoms): 458 to 684 s each on 16 vCPUs (AMD EPYC, Intel Xeon).", "single points with a core hole in r²SCAN, then LAK, then HSE06, in VASP, 2 runs (155 atoms): 3,071 to 3,203 s each on 16 vCPUs (AMD EPYC, Intel Xeon).", "LAK ground state, with core levels and field gradients, in VASP (155 atoms): 678 s on 16 vCPUs (Intel Xeon).", "HSE06 ground state, with core levels and field gradients, in VASP (155 atoms): 3,833 s on 16 vCPUs (AMD EPYC)."]}